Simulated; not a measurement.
{"formula": "Ba2Cu2AlF12", "space_group": "P-1", "property": "electric field gradients and quadrupole couplings", "method": {"name": "r²SCAN", "program": "dft", "known_error": "In our tests on 74 crystals, none a known magnet or with a U, 83 quadrupole couplings lay typically 10% from the measured ones, but small ones can be far off, and in four salts with nearly degenerate d orbitals Fe's Mössbauer splittings were mostly 1.6 to 3 times too large."}, "notes": ["The gradients are for atoms at rest. Vzz is the tensor's principal value of largest size. A coupling is the size of eQVzz/h, for the isotope's tabulated quadrupole moment Q (Stone, IAEA, INDC(NDS)-0833, 2021). A site's number counts its element's sites in the structure's order.", "The gradients are those of the magnetic state, whose order, uneven filling of the orbitals or slight distortion can give a site a gradient or an asymmetry that the structure's symmetry forbids. Where it makes a site's atoms differ, the largest is given. An NQR line leaves out the hyperfine field of that order, which would split it.", "The remaining notes are on the crystal's structure and ground state.", "r²SCAN can choose the wrong magnetic order, or give one to a crystal that really has none."], "caution": "Some of these results are doubtful; see the notes after them.", "values": {"sites": {"Ba": {"Vzz_1e21_V_per_m2": -2.6, "asymmetry": 0.9, "isotope": "137Ba", "quadrupole_coupling_size_MHz": 14.9, "highest_NQR_line_MHz": 8.37}, "Cu": {"Vzz_1e21_V_per_m2": 7.67, "asymmetry": 0.25, "Vzz_axis": "towards a neighbouring F", "isotope": "63Cu", "quadrupole_coupling_size_MHz": 40.8, "highest_NQR_line_MHz": 20.6}, "Al": {"Vzz_1e21_V_per_m2": -1.7, "asymmetry": 0.09, "isotope": "27Al", "quadrupole_coupling_size_MHz": 6.04, "highest_NQR_line_MHz": 1.81}, "F1": {"Vzz_1e21_V_per_m2": 6.83, "asymmetry": 0.35}, "F2": {"Vzz_1e21_V_per_m2": 9.01, "asymmetry": 0.37}, "F3": {"Vzz_1e21_V_per_m2": 10.1, "asymmetry": 0.42}, "F4": {"Vzz_1e21_V_per_m2": 10.7, "asymmetry": 0.08}, "F5": {"Vzz_1e21_V_per_m2": 9.4, "asymmetry": 0.62}, "F6": {"Vzz_1e21_V_per_m2": 12.1, "asymmetry": 0.2}}}, "structure": {"cell": {"a": 5.196, "b": 6.824, "c": 7.37, "alpha": 64.43, "beta": 70.61, "gamma": 73.6}, "sites": [["Ba", "2i", 0.2027, 0.2957, 0.2628], ["Cu", "2i", 0.4482, 0.7264, 0.3274], ["Al", "1a", 0, 0, 0], ["F", "2i", 0.0454, 0.7296, 0.0056], ["F", "2i", 0.1007, 0.8937, 0.2454], ["F", "2i", 0.2544, 0.4689, 0.5372], ["F", "2i", 0.323, 0.8526, 0.528], ["F", "2i", 0.3597, 1.0179, 0.8553], ["F", "2i", 0.4569, 0.4111, 0.8596]], "relaxed_in": "r²SCAN", "starting_structure": "a guess, made by putting other elements into another crystal's structure, and relaxing or resizing it with learned potentials"}, "ground_state": {"method": "r²SCAN", "program": "dft", "energy_above_hull_meV_per_atom": 0, "magnetic_order": "antiferromagnetic", "kind_of_order_is_decided_in_this_method": false}, "notes_on_the_results": {"notes": ["By Löwdin's projections, Cu's d orbitals hold 8.96 electrons, and dxy + dx²−y² − (dxz + dyz)/2 − dz² is +0.32, with z along the axis of Vzz. These counts move charge from anions to cations, so they compare only between sites with like neighbours, and to about 0.03 electron. A positive imbalance makes Vzz more positive, but uneven p orbitals, which aren't counted, often outweigh it.", "Where the asymmetry is near 1, Vzz's sign and axis say little.", "The remaining notes are on the crystal's structure and ground state.", "The magnetic order is undecided, since the lowest states are too close to rank with confidence.", "Without a U, the gap in r²SCAN of a compound with moments on an open d shell can be several times too narrow."]}, "run_times": {"this_property": ["r²SCAN single point with electric field gradients (34 atoms, 105 k-points, spin-polarised): 57 s on 16 vCPUs (AMD EPYC).", "r²SCAN single point (34 atoms, 105 k-points, spin-polarised): 57 s on 16 vCPUs (AMD EPYC).", "Together these used 30 vCPU-minutes."]}}